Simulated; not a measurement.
{"formula": "Y3Ni2Ga9", "space_group": "Immm", "property": "orbital make-up of the electronic states", "method": {"name": "r²SCAN, with Löwdin's projections of the states", "program": "our DFT code", "known_error": "In our tests on 61 crystals, our DFT code and VASP agreed within 0.05 eV on a centre and 1 point on a share nine times in ten, but another choice of orbitals often changes a share by 10 to 60% of itself, and typically moves a centre by 0.1 eV, or by 0.3 for an early metal's d and 0.7 for a metal's p."}, "notes": ["Our DFT code projects the states on free atoms' orbitals, made orthogonal by Löwdin's method, and our own script averages over energy, so counts and shares are approximate.", "A shell's centre is the mean energy of the middle 80% of its filled states, over all its element's atoms, and its marks are the means around their 10% and 90% points. Its count includes its share of the bonds, so a formally empty shell has one too.", "Energies are from the Fermi level, and states are counted down to −12 eV, or −17 for Y 4d, Ga 4s and Ga 4p. A shell may have gaps between its marks, so its centre is a mean and needn't be a level. Weight in a distant band can pull a mark far out, and the centre too.", "Densities of states are of both spins, and are converged to about 5%, except beside narrow peaks and in dips. Those at the Fermi level are averaged over about 0.1 eV, so beside a steep edge they take in its tail.", "The rest of the states lies in shells that aren't named, such as most elements' outer s, or in no orbital, as between the atoms. Most metals' empty p shells aren't projected on, so their neighbours' counts and shares take in part of that weight.", "The d shell of Y is wide enough to take in part of the neighbours' states, so its weight in the filled states and at the Fermi level can be too high."], "values": {"filled_shells": {"Y 4d": {"electrons_per_atom": 2.2, "centre_eV": -2.56, "lower_mark_eV": -7.4, "upper_mark_eV": -0.4}, "Ni 3d": {"electrons_per_atom": 8.9, "centre_eV": -1.97, "lower_mark_eV": -3.2, "upper_mark_eV": -1.0}, "Ga 4s": {"electrons_per_atom": 1.0, "centre_eV": -7.06, "lower_mark_eV": -10.1, "upper_mark_eV": -2.7}, "Ga 4p": {"electrons_per_atom": 2.2, "centre_eV": -3.58, "lower_mark_eV": -8.2, "upper_mark_eV": -0.9}}, "states_at_the_fermi_level_per_eV_per_atom": 0.3, "mean_states_per_eV_per_atom_in_ranges_from_the_fermi_level": {"−1.5 to 0 eV": 0.55, "−0.3 to 0 eV": 0.31, "0 to 0.3 eV": 0.28, "0 to 1.5 eV": 0.3}, "shares_at_the_fermi_level_percent": {"Y 4d": 39, "Ga 4p": 33, "Ni 3d": 16, "Ga 4s": 7, "the rest": 5}, "states_at_the_fermi_level_per_eV_per_atom_of_its_element": {"Y 4d": 0.56, "Ni 3d": 0.34, "Ga 4s": 0.032, "Ga 4p": 0.16}}, "structure": {"cell": {"a": 4.128, "b": 9.762, "c": 12.067}, "sites": [["Y", "2a", 0, 0, 0], ["Y", "4i", 0, 0, 0.3194], ["Ni", "4h", 0, 0.2222, 0.5], ["Ga", "2d", 0.5, 0, 0.5], ["Ga", "8l", 0, 0.2799, 0.1237], ["Ga", "8l", 0, 0.3691, 0.3381]], "relaxed_in": "r²SCAN", "starting_structure": "a calculated one from the Alexandria database"}, "ground_state": {"method": "r²SCAN", "program": "our DFT code", "energy_above_hull_meV_per_atom": 30, "magnetic_order": "none"}, "notes_on_the_results": {"notes": ["Within 1.5 eV of the Fermi level the density of states, per eV and atom and averaged over about 0.1 eV, is highest (0.98) at −1.45 eV. Within 1.5 eV of the Fermi level it is lowest (0.26) at +1.00 eV."]}, "run_times": {"this_property": ["Our DFT code, r²SCAN single point with density of states (14 atoms, 9×9×9 k-mesh, 17×17×17 k-mesh for the density of states): 2.9 min on 16 vCPUs (Intel Xeon)."]}}